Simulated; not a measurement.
{"formula": "PbErCuSe3", "space_group": "Pnma", "property": "phonon spectrum", "method": {"name": "harmonic phonons by finite displacements in r²SCAN", "program": "Our DFT code for the forces and phonopy 4.13 for the interpolation, with our own scripts for the force constants and sums", "known_error": "In our tests of r²SCAN on insulators without moments, the highest optical frequency at Γ, without any longitudinal shift, was typically 1.3% from the measured one (91 crystals) and the entropy at 298 K 1.2% (62), with nine in ten within about 6 and 4%, but one soft polar mode was 30% too low."}, "notes": ["The force constants are from frozen waves at 8 distinct wavevectors, on a superlattice that is at least 8 Å across.", "The LO–TO splitting is from Born charges and ε∞ found by perturbation theory in our DFT code with r²SCAN.", "On a superlattice under 10 Å across the displacements may be off by 5% or more, since it has few of the long waves on which they rest.", "The sums over the modes are given whether or not the crystal survives to each temperature, and leave out anharmonicity and thermal expansion.", "The sums also lack the part of the 4f electrons that are held in the core.", "An instability between the calculated wavevectors could be missed, as could a weak one to a uniform strain.", "The Debye temperature is that of a Debye spectrum with the same mean frequency, and can lie far from the usual one, which rests on the sound waves.", "The dispersion's lines are in the reciprocal axes of the conventional cell, and run from Γ up to the wave that doubles the primitive cell. A point with * is interpolated, which is least sure for the lowest branches, and can make a real mode imaginary. At ζ = 0 the longitudinal modes have their shift for that direction. On a superlattice under 10 Å across, a low mode with * can be off by half or more, as one was in our test of HfVGe.", "Wavevectors q are in the reciprocal axes of the conventional cell.", "The vibrations are calculated without spin–orbit coupling, which can shift them with such heavy atoms.", "Our tests of these vibrations against measurement had no crystal with a partly filled 4f shell in the core.", "The remaining notes are on the crystal's structure and ground state.", "Er is calculated as trivalent, with its 4f electrons held in the core, so their moment and levels are left out. Its PAW file is pslibrary's, regenerated with an added f projector that was set by agreement with VASP.", "r²SCAN puts Cu's and Ag's filled d levels too high, so such a compound's gap is typically 0.6 to 1.1 eV too narrow, and can close.", "With spin–orbit coupling a gap in r²SCAN is usually too narrow, so it needn't be nearer the real one than the gap without.", "The ground state's values with spin–orbit coupling are our DFT code's without it, plus the changes that VASP finds in r²SCAN, since our DFT code can't add it with our PAW files that hold 4f electrons in the core."], "caution": "The crystal's structure or ground state is in some doubt; see the notes after the results.", "structure": {"cell": {"a": 10.526, "b": 4.032, "c": 13.541}, "sites": [["Pb", "4c", 0.2242, 0.25, 0.0042], ["Er", "4c", 0.4803, 0.25, 0.2436], ["Cu", "4c", 0.2633, 0.25, 0.721], ["Se", "4c", 0.0854, 0.25, 0.6078], ["Se", "4c", 0.2338, 0.25, 0.3288], ["Se", "4c", 0.4537, 0.25, 0.6159]], "relaxed_in": "r²SCAN", "starting_structure": "a calculated one from the Materials Project"}, "values": {"has_imaginary_modes": false, "highest_frequency_cm-1": 203, "optical_frequencies_at_gamma_cm-1": [12, 14, 18, 19, 22, 34, 36, 36, 37, 42, 47, 50, 54, 55, 56, 64, 64, 66, 67, 67, 68, 68, 73, 77, 81, 82, 85, 86, 88, 89, 90, 112, 118, 119, 121, 121, 125, 129, 129, 130, 130, 132, 134, 135, 138, 146, 146, 147, 147, 150, 151, 151, 154, 156, 160, 160, 165, 166, 168, 174, 175, 177, 179, 180, 182, 188, 188, 193, 203], "frequencies_at_zone_boundary_cm-1": {"q = (0, 0, 1/2)": [13, 13, 15, 15, 16, 16, 31, 31, 34, 34, 38, 38, 40, 40, 48, 48, 52, 52, 66, 66, 66, 66, 68, 68, 76, 76, 80, 80, 86, 86, 89, 89, 94, 94, 115, 115, 119, 119, 123, 123, 129, 129, 131, 131, 132, 132, 137, 137, 146, 146, 148, 148, 150, 150, 155, 155, 160, 160, 164, 164, 173, 173, 174, 174, 177, 177, 181, 181, 191, 191, 202, 202], "q = (1/2, 0, 0)": [14, 14, 15, 15, 22, 22, 30, 30, 36, 36, 44, 44, 48, 48, 49, 49, 60, 60, 67, 67, 68, 68, 69, 69, 71, 71, 75, 75, 84, 84, 86, 86, 97, 97, 100, 100, 119, 119, 124, 124, 129, 129, 132, 132, 139, 139, 142, 142, 146, 146, 146, 146, 151, 151, 151, 151, 159, 159, 164, 164, 173, 173, 179, 179, 181, 181, 187, 187, 188, 188, 197, 197], "q = (1/2, 0, 1/2)": [14, 14, 15, 15, 23, 23, 27, 27, 41, 41, 44, 44, 45, 45, 51, 51, 61, 61, 66, 66, 67, 67, 68, 68, 71, 71, 76, 76, 83, 83, 86, 86, 96, 96, 98, 98, 119, 119, 123, 123, 130, 130, 130, 130, 140, 140, 140, 140, 147, 147, 149, 149, 149, 149, 151, 151, 159, 159, 163, 163, 173, 173, 177, 177, 182, 182, 184, 184, 194, 194, 195, 195], "q = (0, 1/2, 0)": [21, 21, 24, 24, 38, 38, 38, 38, 57, 57, 59, 59, 60, 60, 65, 65, 66, 66, 68, 68, 68, 68, 78, 78, 80, 80, 92, 92, 94, 94, 103, 103, 107, 107, 108, 108, 126, 126, 131, 131, 139, 139, 140, 140, 140, 140, 143, 143, 147, 147, 148, 148, 158, 158, 159, 159, 162, 162, 166, 166, 166, 166, 171, 171, 173, 173, 176, 176, 188, 188, 188, 188], "q = (0, 1/2, 1/2)": [22, 22, 23, 23, 38, 38, 39, 39, 54, 54, 58, 58, 63, 63, 64, 64, 67, 67, 68, 68, 70, 70, 78, 78, 80, 80, 91, 91, 94, 94, 103, 103, 104, 104, 109, 109, 126, 126, 131, 131, 138, 138, 139, 139, 140, 140, 145, 145, 146, 146, 149, 149, 158, 158, 159, 159, 164, 164, 165, 165, 166, 166, 171, 171, 173, 173, 176, 176, 188, 188, 188, 188], "q = (1/2, 1/2, 0)": [23, 23, 23, 23, 38, 38, 38, 38, 59, 59, 59, 59, 64, 64, 64, 64, 67, 67, 67, 67, 79, 79, 79, 79, 85, 85, 85, 85, 94, 94, 94, 94, 107, 107, 107, 107, 128, 128, 128, 128, 138, 138, 138, 138, 144, 144, 144, 144, 148, 148, 148, 148, 157, 157, 157, 157, 166, 166, 166, 166, 169, 169, 169, 169, 175, 175, 175, 175, 188, 188, 188, 188], "q = (1/2, 1/2, 1/2)": [23, 23, 23, 23, 38, 38, 38, 38, 59, 59, 59, 59, 65, 65, 65, 65, 66, 66, 66, 66, 79, 79, 79, 79, 85, 85, 85, 85, 94, 94, 94, 94, 106, 106, 106, 106, 128, 128, 128, 128, 139, 139, 139, 139, 143, 143, 143, 143, 147, 147, 147, 147, 158, 158, 158, 158, 166, 166, 166, 166, 169, 169, 169, 169, 175, 175, 175, 175, 188, 188, 188, 188]}, "dispersion_cm-1": {"(ζ, 0, 0)": {"ζ = 0": [0, 0, 0, 12, 14, 18, 19, 22, 36, 36, 37, 41, 42, 47, 50, 54, 55, 57, 64, 64, 66, 67, 67, 68, 73, 75, 77, 81, 83, 85, 88, 89, 90, 94, 112, 118, 119, 121, 121, 125, 129, 129, 130, 133, 134, 135, 138, 146, 146, 147, 147, 149, 150, 151, 151, 156, 158, 160, 165, 166, 168, 173, 175, 177, 179, 180, 182, 187, 188, 192, 193, 203], "ζ = 1/4*": [11, 12, 13, 14, 17, 23, 24, 28, 34, 36, 40, 43, 44, 46, 53, 53, 54, 59, 62, 66, 66, 67, 68, 68, 69, 76, 77, 81, 82, 83, 87, 88, 93, 95, 106, 112, 119, 119, 122, 125, 129, 129, 131, 132, 136, 137, 139, 145, 146, 146, 147, 148, 150, 151, 151, 153, 158, 160, 164, 165, 171, 174, 176, 178, 179, 182, 184, 187, 188, 190, 194, 201], "ζ = 1/2": [14, 14, 15, 15, 22, 22, 30, 30, 36, 36, 44, 44, 48, 48, 49, 49, 60, 60, 67, 67, 68, 68, 69, 69, 71, 71, 75, 75, 84, 84, 86, 86, 97, 97, 100, 100, 119, 119, 124, 124, 129, 129, 132, 132, 139, 139, 142, 142, 146, 146, 146, 146, 151, 151, 151, 151, 159, 159, 164, 164, 173, 173, 179, 179, 181, 181, 187, 187, 188, 188, 197, 197]}, "(0, ζ, 0)": {"ζ = 0": [0, 0, 0, 12, 14, 18, 22, 34, 36, 36, 37, 42, 47, 50, 51, 54, 55, 56, 64, 64, 66, 67, 67, 69, 70, 73, 77, 81, 82, 85, 86, 88, 89, 90, 112, 118, 121, 121, 125, 126, 129, 130, 130, 133, 134, 135, 138, 146, 146, 147, 147, 150, 151, 151, 154, 156, 160, 160, 165, 166, 168, 174, 175, 177, 179, 180, 182, 183, 188, 188, 193, 203], "ζ = 1/4*": [26, 26, 29, 34, 37, 42, 44, 44, 46, 48, 50, 51, 54, 57, 57, 61, 62, 66, 72, 73, 74, 78, 78, 82, 82, 82, 83, 85, 85, 86, 88, 88, 89, 92, 109, 112, 122, 127, 128, 130, 133, 136, 138, 138, 140, 140, 142, 144, 146, 146, 147, 153, 155, 157, 158, 158, 160, 160, 161, 161, 165, 169, 170, 171, 173, 176, 177, 179, 186, 186, 191, 191], "ζ = 1/2": [21, 21, 24, 24, 38, 38, 38, 38, 57, 57, 59, 59, 60, 60, 65, 65, 66, 66, 68, 68, 68, 68, 78, 78, 80, 80, 92, 92, 94, 94, 103, 103, 107, 107, 108, 108, 126, 126, 131, 131, 139, 139, 140, 140, 140, 140, 143, 143, 147, 147, 148, 148, 158, 158, 159, 159, 162, 162, 166, 166, 166, 166, 171, 171, 173, 173, 176, 176, 188, 188, 188, 188]}, "(0, 0, ζ)": {"ζ = 0": [0, 0, 0, 12, 14, 18, 19, 22, 34, 36, 36, 39, 42, 47, 50, 54, 55, 56, 64, 66, 67, 67, 68, 69, 73, 76, 81, 82, 85, 86, 88, 89, 90, 97, 113, 118, 119, 121, 121, 125, 129, 129, 130, 130, 133, 134, 135, 138, 146, 146, 147, 147, 150, 151, 154, 156, 159, 160, 165, 166, 168, 171, 174, 177, 178, 179, 180, 182, 188, 193, 201, 203], "ζ = 1/4*": [9, 11, 12, 14, 17, 18, 21, 22, 34, 36, 37, 39, 40, 46, 51, 51, 53, 54, 62, 66, 67, 67, 68, 71, 71, 77, 80, 82, 85, 88, 88, 89, 90, 97, 113, 117, 119, 120, 121, 124, 129, 130, 130, 131, 132, 133, 136, 138, 146, 146, 147, 148, 150, 151, 155, 156, 159, 160, 165, 165, 169, 172, 174, 177, 177, 178, 181, 182, 189, 192, 201, 203], "ζ = 1/2": [13, 13, 15, 15, 16, 16, 31, 31, 34, 34, 38, 38, 40, 40, 48, 48, 52, 52, 66, 66, 66, 66, 68, 68, 76, 76, 80, 80, 86, 86, 89, 89, 94, 94, 115, 115, 119, 119, 123, 123, 129, 129, 131, 131, 132, 132, 137, 137, 146, 146, 148, 148, 150, 150, 155, 155, 160, 160, 164, 164, 173, 173, 174, 174, 177, 177, 181, 181, 191, 191, 202, 202]}}, "density_of_states": {"bin_width_cm-1": 20, "percent_of_modes": [1, 9, 11, 15, 11, 4, 13, 16, 14, 7, 0]}, "mean_frequency_cm-1": 110, "mean_frequency_by_element_cm-1": {"Pb": 46, "Er": 98, "Cu": 113, "Se": 135}, "debye_temperature_of_the_mean_frequency_K": 212, "widest_gap_cm-1": 0, "zero_point_energy_meV_per_atom": 20.5, "vibrational_free_energy_meV_per_atom": {"50 K": 19, "100 K": 11, "200 K": -18, "298 K": -59, "600 K": -228, "1000 K": -513}, "vibrational_entropy_J_per_K_mol_atoms": {"50 K": 8.5, "100 K": 19.8, "200 K": 35.1, "298 K": 44.6, "600 K": 61.8, "1000 K": 74.5}, "isochoric_heat_capacity_J_per_K_mol_atoms": {"50 K": 12.3, "100 K": 19.8, "200 K": 23.4, "298 K": 24.2, "600 K": 24.8, "1000 K": 24.9}, "isochoric_specific_heat_at_298_K_J_per_g_K": 0.216, "mean_on_site_force_constant_N_per_m": {"Pb": 33, "Er": 111, "Cu": 56, "Se": 93}, "rms_displacement_along_one_axis_at_298_K_Å": {"Pb": 0.177, "Er": 0.097, "Cu": 0.13, "Se": 0.1}, "rms_displacement_along_one_axis_at_0_K_Å": {"Pb": 0.047, "Er": 0.036, "Cu": 0.054, "Se": 0.043}, "rms_displacement_by_axis_at_298_K_Å": {"Pb": {"a": 0.198, "b": 0.179, "c": 0.152}, "Er": {"a": 0.096, "b": 0.086, "c": 0.108}, "Cu": {"a": 0.119, "b": 0.133, "c": 0.138}, "Se": {"a": 0.102, "b": 0.095, "c": 0.102}}}, "ground_state": {"method": "r²SCAN", "program": "our DFT code", "energy_above_hull_meV_per_atom": 0, "magnetic_order_without_4f_moments": "none"}, "notes_on_the_results": {"notes": ["The optical frequencies at Γ are without the shift of the longitudinal modes, which takes none above the highest.", "The zone's boundary is listed only where a wave doubles the cell. The softest mode there has 96% of its kinetic energy on Pb, and moves the atoms mostly along b. Pb moves furthest.", "The spectrum has no gap wider than 6 cm⁻¹.", "The remaining notes are on the crystal's structure and ground state.", "The ground state's band edges weren't searched for again with spin–orbit coupling, so its gap with that may be too wide."]}, "run_times": {"this_property": ["Our DFT code, r²SCAN single point (24 atoms, 48 k-points): 92 s on 4 vCPUs (Intel Xeon).", "Our DFT code, r²SCAN single point, 97 runs: from 22 s (24 atoms, 48 k-points) to 4.4 min (48 atoms, 24 k-points) on 16 vCPUs, summing to 3.7 h.", "Our DFT code, r²SCAN DFPT permittivity and Born charges with their ground state (24 atoms, 32 k-points, 224-point k-mesh for the field's response in a reduced basis): 16 min on 32 vCPUs (Intel Xeon).", "phonopy, phonon spectrum and thermal properties from given force constants (24 atoms): 7 s on 4 vCPUs (Intel Xeon).", "phonopy, phonon density of states from given force constants (24 atoms): 2 s on 4 vCPUs (Intel Xeon).", "phonopy, phonon dispersion from given force constants (24 atoms): 2 s on 4 vCPUs (Intel Xeon).", "Together these used 68 vCPU-hours."]}}